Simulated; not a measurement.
{"formula": "Cu3TaTe2S2", "space_group": "Cmm2", "property": "piezoelectric response", "method": {"name": "r²SCAN, from the Berry phases and stresses of strained cells, the Born charges and the vibrations at Γ, at 0 K", "program": "dft", "known_error": "In our tests of r²SCAN on three crystals like wurtzite, d₃₃ was 2 to 20% from the measured one, and a soft crystal's coefficients, or those whose electrons' and atoms' parts largely cancel, can be much further off."}, "notes": ["The coefficients are the independent ones of one domain, in Voigt's notation, with x along a and y in the plane of a and b. e is for a held strain, and d for a free crystal. Both change sign in the inverted crystal.", "The values leave out spin–orbit coupling.", "The remaining notes are on the crystal's structure and ground state.", "r²SCAN puts Cu's and Ag's filled d levels too high, so such a compound's gap is typically 0.6 to 1.1 eV too narrow, and can close."], "caution": "Some of these results are doubtful; see the notes after them.", "structure": {"cell": {"a": 7.975, "b": 8.298, "c": 5.691}, "sites": [["Cu", "2a", 0, 0, 0], ["Cu", "4c", 0.25, 0.25, 0.4702], ["Ta", "2a", 0, 0, 0.4893], ["Te", "4d", 0.2724, 0, 0.7524], ["S", "4e", 0, 0.2257, 0.2532]], "relaxed_in": "r²SCAN", "starting_structure": "a calculated one, made by putting other elements into a structure from the Materials Project or the Crystallography Open Database and relaxing it with the learned potential PET-OMat"}, "values": {"largest_longitudinal_e_C_per_m2": 0.19, "largest_longitudinal_d_pC_per_N": 3.9, "largest_shear_d_pC_per_N": 7.5, "size_of_hydrostatic_d_pC_per_N": 2.1, "largest_longitudinal_g_mV_m_per_N": 59.2, "largest_thickness_coupling_k2_percent": 0.9, "largest_shear_thickness_coupling_k2_percent": 1.8, "largest_clamped_film_e31f_C_per_m2": 0.16, "largest_harvesting_figure_GPa": 0.42, "e_C_per_m2": {"e15": 0.09, "e24": -0.16, "e31": -0.02, "e32": -0.17, "e33": -0.02}, "d_pC_per_N": {"d15": 4.9, "d24": -7.5, "d31": 0.4, "d32": -2.6, "d33": 0.1}, "elastic_constants_GPa": {"C11": 97.5, "C12": 21.9, "C13": 20.5, "C22": 68.8, "C23": 16.2, "C33": 75.7, "C44": 20.8, "C55": 19.2, "C66": 29.1}}, "ground_state": {"method": "r²SCAN", "program": "dft", "energy_above_hull_meV_per_atom": 5, "magnetic_order": "none"}, "notes_on_the_results": {"notes": ["The longitudinal e is largest in size along (x, y, z) = (0.00, 0.81, 0.59), at −0.19 C/m². Of that, +0.08 comes from the electrons with the atoms held, and −0.27 from the atoms' shifts, to which the vibration at 402 cm⁻¹ (82% S and 17% Ta, by kinetic energy) gives −0.18.", "A plate's most nearly longitudinal thickness vibration has a coupling k² of up to 0.9%, with the plate's normal along (x, y, z) = (0.00, 0.80, 0.60). Along it, the static permittivity with the cell held is 7.2, and the stiffness against stretching is 65 GPa. A shear thickness vibration's k² is up to 1.8%, with the normal along b. Its motion is along (x, y, z) = (0.00, 0.00, 1.00), with an e of 0.16 C/m² in size and a stiffness at zero field of 20.8 GPa. The static permittivity along that normal is 7.3.", "In a film that its substrate holds in the plane, the transverse coefficient e₃₁,f, which is the charge on its faces for a stretch in the plane, is up to 0.16 C/m² in size, with the film's normal along c. With that normal, e₃₁,f is −0.16 C/m² for a stretch along (x, y, z) = (0.00, 1.00, 0.00), against −0.01 for one across that. Of the −0.16, +0.04 comes from the electrons with the atoms held, and −0.20 from the atoms' shifts, to which the vibration at 409 cm⁻¹ (90% S, by kinetic energy) gives −0.27. The harvesting figure e₃₁,f²/ε is up to 0.42 GPa, with the normal along c, where the film's relative permittivity is 7.1.", "In size, the largest longitudinal d is 3.9 pC/N, along (x, y, z) = (0.00, 0.82, 0.57). The largest voltage coefficient g of a plate with electrodes on its faces, which is d over the free crystal's permittivity, both along its normal, is 59.2 mV m/N, along (x, y, z) = (0.00, 0.82, 0.58). The largest shear coefficient of any cut is 7.5 pC/N in size, with the field along b, and the shear in a plane that contains the field. The hydrostatic coefficient, which is the polarisation that an equal pressure on all sides gives, is 2.1 pC/N in size. For a field along the polar axis, in whichever sense gives the larger result, the least of the three principal strain coefficients is −0.4 pC/N. That is no further from zero than its error of 0.8 pC/N, so its sign isn't settled."]}, "run_times": {"this_property": ["r²SCAN DFPT Γ-point phonons, permittivity and Born charges with their ground state (8 atoms, 96 k-points, further k-points of its own for the field's response): 36 s on 16 vCPUs (AMD EPYC).", "r²SCAN single point with Berry-phase polarisation, 7 runs (8 atoms, 6×6×6 k-mesh): 28 to 38 s each on 4 vCPUs (Intel Xeon), summing to 4.0 min.", "Together these used 26 vCPU-minutes."]}}